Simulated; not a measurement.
{"material": "PbSn₀.₇₅Ti₀.₂₅O₃/CaZrO₃ on LaInO₃(001)", "family": "junctions of perovskite oxides", "design": {"substrate": "LaInO3", "face": "001", "first": "PbSn0.75Ti0.25O3", "second": "CaZrO3"}, "junction": "PbSn₀.₇₅Ti₀.₂₅O₃/CaZrO₃ on LaInO₃(001)", "structure": "perovskite", "substrate": "LaInO₃", "face": "(001)", "method": {"program": "dft", "version": "0.2.0 for most permittivities and relaxations of superlattices", "settings": "PAW at 520 eV. Each layer is relaxed in r²SCAN as a strained bulk crystal. Its band edges are those of a dielectric-dependent hybrid, which is PBE0 with its share of exact exchange set once to the inverse of the layer's electronic permittivity in r²SCAN. r²SCAN adds the shifts from a finer k-mesh and from spin–orbit coupling. The potentials at the atoms of an r²SCAN superlattice line up the two layers, whose middles are held while the interfaces relax, and the barriers are the mean of its two interfaces'."}, "check_against_measurements": {"summary": "The barrier for holes was compared with five measured junctions (Schafranek et al., 2011; Treske et al., 2015; Baniecki et al., 2017; Kim et al., 2019; Hoffmann et al., 2026), which are too few for a verdict. Two of the five are photoemission values that their authors think 0.3 and 0.4 eV too small, and two more junctions were left out since laboratories disagree. Its mean error was 0.58 eV in a value, more than the measured values' mean size of 0.34 eV, and 0.43 eV in a change between two junctions, which beats predicting no change (0.73 eV) only through one of the five. Two barriers calculated as 1.1 eV were measured as 0.16 and 0.30 eV, and one calculated as −0.54 eV as 0.15 eV. HSE06, which hadn't been chosen beforehand, did better on the same five, with 0.37 eV in a value and 0.16 eV in a change. The barrier for electrons did worse than predicting no change, with a mean error of 1.2 eV on six junctions, whose values were derived from valence offsets and gaps, or from tunnelling fits that their authors call underestimates (Kim et al., 2017 and 2019; Cho et al., 2021). Alloys and the gaps are unchecked.", "properties": {"barrier for holes": {"bar": "missed, with too few cases, an error in a change of 0.43 eV, against a bar of 0.35 and 0.73 for predicting no change, and an error in a value of 0.58 eV, against a bar of 0.17", "least_change_taken_as_resolved": "0.75 eV"}}, "failed": {"barrier for electrons": "an error in a change of 0.83 eV, against a bar of 0.13 and 0.27 for predicting no change"}}, "warnings": "An alloy is one small ordered cell, the interfaces are undoped, and the atoms don't vibrate. Whether a layer could be grown, or would relax its strain, separate or take another structure, is untested. Each bulk layer keeps a centre of inversion, so a ferroelectric is calculated unpolarised. The superlattice's free planes can polarise. In five junctions with a titanate, barring their moves in the plane changed the r²SCAN line-up by up to 0.05 eV. Relaxed in the DFT code's r²SCAN, eleven alloys' lattice constants lay from 0.1% below to 0.8% above the interpolated ones, so an alloy's strains can be out by that much. Two B cations in equal amounts are in rock-salt order, whose gap may be far from a random alloy's. The layers share an AO plane at one interface and a BO₂ plane at the other, and the barriers are the mean of the two. Those planes leave no charge even where the cations' valences differ, so any electron gas is left out.", "definitions": "The barrier for electrons is the second layer's conduction edge less the first's, and that for holes is the first's valence edge less the second's. Of the four methods, the last is the result, and the only one that the check against measurements speaks of. The substrate only sets the lattice in the plane. Strain is positive under tension, against a lattice that in an alloy is interpolated linearly between calculated ones.", "barriers_from_the_first_layer_into_the_second_eV": {"r²SCAN": {"electrons": 1.13, "holes": 0.367}, "HSE06": {"electrons": 1.31, "holes": 0.576}, "dielectric-dependent hybrid": {"electrons": 1.501, "holes": 0.896}, "that hybrid with spin–orbit coupling": {"electrons": 1.759, "holes": 0.876}}, "calculated_alignment": "straddling (type I)", "layers": [{"material": "PbSn₀.₇₅Ti₀.₂₅O₃", "is_an_ordered_model_of_an_alloy": true, "strains_along_the_cell_vectors_in_the_plane_percent": [2.26, 2.26], "principal_strains_in_the_plane_percent": [2.26, 2.26], "strain_along_the_growth_percent": -2.08, "mean_bonds_A": {"Sn–O": 2.079, "Ti–O": 2.005}, "mean_B_O_B_angles_degrees": {"in the plane": 163.4, "across the plane": 160.1}, "electronic_permittivity_r2scan": 5.94, "share_of_exact_exchange": 0.168, "orbitals_of_the_edges_r2scan": {"valence": {"O 2s": 0.005, "O 2p": 0.74, "Sn 5p": 0.01, "Pb 6s": 0.237}, "conduction": {"O 2s": 0.148, "O 2p": 0.165, "Sn 5s": 0.153, "Ti 3d": 0.113, "Pb 6s": 0.008, "Pb 6p": 0.41}}, "gap_eV": {"r²SCAN": 2.801, "HSE06": 3.47, "dielectric-dependent hybrid": 3.557, "that hybrid with spin–orbit coupling": 3.311}, "structure_before_relaxing_A": {"symbols": ["O", "O", "O", "O", "O", "O", "O", "O", "O", "O", "O", "O", "Sn", "Sn", "Sn", "Ti", "Pb", "Pb", "Pb", "Pb"], "cell": [[5.839, 0.0, 0.0], [0.0, 5.839, 0.0], [0.0, 0.0, 7.967482]], "positions": [[1.313775, 1.605725, -0.199191], [4.233275, 1.313775, 0.199191], [1.605725, 4.525225, -0.199191], [4.525225, 4.233275, 0.199191], [0.291944, 0.0, 1.991871], [2.627556, 2.9195, 1.991871], [1.313775, 1.605725, 4.182932], [4.233275, 1.313775, 3.78455], [1.605725, 4.525225, 4.182932], [4.525225, 4.233275, 3.78455], [-0.291944, 0.0, 5.975612], [3.211444, 2.9195, 5.975612], [0.0, 0.0, 0.0], [2.9195, 2.9195, 0.0], [0.0, 0.0, 3.983741], [2.9195, 2.9195, 3.983741], [2.9195, 0.0, 1.991871], [0.0, 2.9195, 1.991871], [2.9195, 0.0, 5.975612], [0.0, 2.9195, 5.975612]]}, "structure_after_relaxing_A": {"symbols": ["O", "O", "O", "O", "O", "O", "O", "O", "O", "O", "O", "O", "Sn", "Sn", "Sn", "Ti", "Pb", "Pb", "Pb", "Pb"], "cell": [[5.839, 0.0, 0.0], [0.0, 5.839, 0.0], [0.038349, -3.7e-05, 7.907362]], "positions": [[1.495188, 1.464535, 7.57597], [4.38077, 1.463199, 0.331422], [1.496579, 4.375765, 7.57594], [4.382161, 4.374428, 0.331392], [0.405782, 0.000139, 1.978962], [2.631826, 2.919962, 2.044054], [1.510907, 1.487361, 4.223559], [4.36541, 1.48637, 3.683718], [1.511939, 4.352594, 4.223644], [4.366442, 4.351602, 3.683803], [5.471567, -0.000176, 5.9284], [3.245523, 2.919001, 5.863309], [-0.0, -0.0, -0.0], [2.9195, 2.9195, -0.0], [0.019175, -1.8e-05, 3.953681], [2.938675, 2.919482, 3.953681], [3.001394, -0.000892, 2.027701], [-0.139801, 2.919002, 2.018621], [2.875955, 0.000855, 5.879661], [0.17815, 2.919961, 5.888741]]}}, {"material": "CaZrO₃", "is_an_ordered_model_of_an_alloy": false, "strains_along_the_cell_vectors_in_the_plane_percent": [2.96, 2.96], "principal_strains_in_the_plane_percent": [2.96, 2.96], "strain_along_the_growth_percent": -1.64, "mean_bonds_A": {"Zr–O": 2.123}, "mean_B_O_B_angles_degrees": {"in the plane": 149.0, "across the plane": 142.3}, "electronic_permittivity_r2scan": 4.27, "share_of_exact_exchange": 0.234, "orbitals_of_the_edges_r2scan": {"valence": {"O 2p": 0.991, "Zr 4p": 0.008}, "conduction": {"O 2p": 0.025, "Zr 4d": 0.975}}, "gap_eV": {"r²SCAN": 4.298, "HSE06": 5.357, "dielectric-dependent hybrid": 5.955, "that hybrid with spin–orbit coupling": 5.945}, "structure_before_relaxing_A": {"symbols": ["O", "O", "O", "O", "O", "O", "O", "O", "O", "O", "O", "O", "Zr", "Zr", "Zr", "Zr", "Ca", "Ca", "Ca", "Ca"], "cell": [[5.839, 0.0, 0.0], [0.0, 5.839, 0.0], [0.0, 0.0, 7.880741]], "positions": [[1.313775, 1.605725, -0.197019], [4.233275, 1.313775, 0.197019], [1.605725, 4.525225, -0.197019], [4.525225, 4.233275, 0.197019], [0.29195, 0.0, 1.970185], [2.62755, 2.9195, 1.970185], [1.313775, 1.605725, 4.137389], [4.233275, 1.313775, 3.743352], [1.605725, 4.525225, 4.137389], [4.525225, 4.233275, 3.743352], [-0.29195, 0.0, 5.910556], [3.21145, 2.9195, 5.910556], [0.0, 0.0, 0.0], [2.9195, 2.9195, 0.0], [0.0, 0.0, 3.940371], [2.9195, 2.9195, 3.940371], [2.9195, 0.0, 1.970185], [0.0, 2.9195, 1.970185], [2.9195, 0.0, 5.910556], [0.0, 2.9195, 5.910556]]}, "structure_after_relaxing_A": {"symbols": ["O", "O", "O", "O", "O", "O", "O", "O", "O", "O", "O", "O", "Zr", "Zr", "Zr", "Zr", "Ca", "Ca", "Ca", "Ca"], "cell": [[5.839, 0.0, 0.0], [0.0, 5.839, 0.0], [0.0, 0.0, 7.888844]], "positions": [[1.195645, 1.726315, 7.455356], [4.115145, 1.193185, 0.433488], [1.723855, 4.645815, 7.455356], [4.643355, 4.112685, 0.433488], [0.629379, 0.23767, 1.972211], [2.290121, 3.15717, 1.972211], [1.195645, 1.726315, 4.37791], [4.115145, 1.193185, 3.510934], [1.723855, 4.645815, 4.37791], [4.643355, 4.112685, 3.510934], [5.209621, -0.23767, 5.916633], [3.548879, 2.68183, 5.916633], [0.0, 0.0, 0.0], [2.9195, 2.9195, 0.0], [-0.0, 0.0, 3.944422], [2.9195, 2.9195, 3.944422], [2.978643, -0.256697, 1.972211], [-0.059143, 2.662803, 1.972211], [2.860357, 0.256697, 5.916633], [0.059143, 3.176197, 5.916633]]}}], "superlattice": {"thicknesses_A": {"CaZrO₃": 21.7, "PbSn₀.₇₅Ti₀.₂₅O₃": 25.7}, "atoms_held": [1, 3, 6, 8, 11, 14, 17, 20, 23, 26, 29, 31, 34, 36, 39, 42, 45, 48, 51, 53, 56, 59, 63, 66, 70, 73, 76, 79, 82, 85, 89, 92, 95, 98, 102, 105, 108, 111, 115, 118], "structure_before_relaxing_A": {"symbols": ["O", "O", "O", "O", "O", "O", "O", "O", "O", "O", "O", "O", "O", "O", "O", "O", "O", "O", "O", "O", "O", "O", "O", "O", "O", "O", "O", "O", "O", "O", "O", "O", "O", "Zr", "Zr", "Zr", "Zr", "Zr", "Zr", "Zr", "Zr", "Zr", "Zr", "Zr", "Ca", "Ca", "Ca", "Ca", "Ca", "Ca", "Ca", "Ca", "Ca", "Ca", "Ca", "O", "O", "O", "O", "O", "O", "O", "O", "O", "O", "O", "O", "O", "O", "O", "O", "O", "O", "O", "O", "O", "O", "O", "O", "O", "O", "O", "O", "O", "O", "O", "O", "O", "O", "O", "O", "O", "O", "O", "Sn", "Sn", "Sn", "Sn", "Sn", "Sn", "Sn", "Sn", "Sn", "Sn", "Ti", "Ti", "Ti", "Pb", "Pb", "Pb", "Pb", "Pb", "Pb", "Pb", "Pb", "Pb", "Pb", "Pb", "Pb", "Pb"], "cell": [[5.839, 0.0, 0.0], [0.0, 5.839, 0.0], [0.124634, -0.00012, 47.393248]], "positions": [[1.320279, 1.726195, 46.95976], [1.195645, 1.726315, 7.455356], [1.195645, 1.726315, 15.3442], [4.115145, 1.193185, 8.322332], [4.115145, 1.193185, 16.211176], [1.848489, 4.645695, 46.95976], [1.723855, 4.645815, 7.455356], [1.723855, 4.645815, 15.3442], [4.643355, 4.112685, 8.322332], [4.643355, 4.112685, 16.211176], [0.629379, 0.23767, 1.972211], [0.629379, 0.23767, 9.861055], [0.629379, 0.23767, 17.749899], [2.290121, 3.15717, 1.972211], [2.290121, 3.15717, 9.861055], [2.290121, 3.15717, 17.749899], [1.195645, 1.726315, 4.37791], [1.195645, 1.726315, 12.266754], [1.195645, 1.726315, 20.155598], [4.115145, 1.193185, 3.510934], [4.115145, 1.193185, 11.399778], [4.115145, 1.193185, 19.288622], [1.723855, 4.645815, 4.37791], [1.723855, 4.645815, 12.266754], [1.723855, 4.645815, 20.155598], [4.643355, 4.112685, 3.510934], [4.643355, 4.112685, 11.399778], [4.643355, 4.112685, 19.288622], [5.209621, 5.60133, 5.916633], [5.209621, 5.60133, 13.805477], [3.548879, 2.68183, 5.916633], [3.548879, 2.68183, 13.805477], [3.548879, 2.68183, 21.694321], [0.0, 0.0, -0.0], [5.839, 0.0, 7.888844], [5.839, 0.0, 15.777688], [2.9195, 2.9195, 7.888844], [2.9195, 2.9195, 15.777688], [5.839, 0.0, 3.944422], [5.839, 0.0, 11.833266], [5.839, 0.0, 19.72211], [2.9195, 2.9195, 3.944422], [2.9195, 2.9195, 11.833266], [2.9195, 2.9195, 19.72211], [2.978643, 5.582303, 1.972211], [2.978643, 5.582303, 9.861055], [2.978643, 5.582303, 17.749899], [5.779857, 2.662803, 1.972211], [5.779857, 2.662803, 9.861055], [5.779857, 2.662803, 17.749899], [2.860357, 0.256697, 5.916633], [2.860357, 0.256697, 13.805477], [0.059143, 3.176197, 5.916633], [0.059143, 3.176197, 13.805477], [0.059143, 3.176197, 21.694321], [1.466426, 1.464563, 23.339769], [1.504775, 1.464526, 31.247131], [1.543124, 1.464489, 39.154493], [4.390357, 1.46319, 24.002583], [4.428706, 1.463153, 31.909945], [4.467055, 1.463116, 39.817307], [4.38077, 1.463199, 0.331422], [1.467817, 4.375793, 23.339739], [1.506166, 4.375756, 31.247101], [1.544515, 4.375719, 39.154463], [4.391748, 4.374419, 24.002553], [4.430097, 4.374382, 31.909915], [4.468446, 4.374345, 39.817277], [4.382161, 4.374428, 0.331392], [0.415369, 0.00013, 25.650123], [0.453718, 9.3e-05, 33.557485], [0.492067, 5.6e-05, 41.464847], [2.641413, 2.919953, 25.715215], [2.679762, 2.919916, 33.622577], [2.718111, 2.919879, 41.529939], [1.520494, 1.487352, 27.89472], [1.558843, 1.487315, 35.802082], [1.597192, 1.487278, 43.709444], [4.374997, 1.486361, 27.354879], [4.413346, 1.486324, 35.262241], [4.451695, 1.486287, 43.169603], [1.521526, 4.352585, 27.894805], [1.559875, 4.352548, 35.802167], [1.598224, 4.352511, 43.709529], [4.376029, 4.351593, 27.354964], [4.414378, 4.351556, 35.262326], [4.452727, 4.351519, 43.169688], [5.442805, 5.838852, 21.692199], [5.481154, 5.838815, 29.599561], [5.519503, 5.838778, 37.506923], [5.557852, 5.838741, 45.414285], [3.25511, 2.918992, 29.53447], [3.293459, 2.918955, 37.441832], [3.331808, 2.918918, 45.349194], [5.848587, -9e-06, 23.671161], [5.886936, -4.6e-05, 31.578523], [5.925285, -8.3e-05, 39.485885], [2.929087, 2.919491, 23.671161], [2.967436, 2.919454, 31.578523], [3.005785, 2.919417, 39.485885], [2.9195, 2.9195, -0.0], [5.867762, -2.7e-05, 27.624842], [5.906111, -6.4e-05, 35.532204], [5.94446, -0.000101, 43.439566], [2.948262, 2.919473, 27.624842], [2.986611, 2.919436, 35.532204], [3.02496, 2.919399, 43.439566], [3.010981, 5.838099, 25.698862], [3.04933, 5.838062, 33.606224], [3.087679, 5.838025, 41.513586], [5.708786, 2.918993, 25.689782], [5.747135, 2.918956, 33.597144], [5.785484, 2.918919, 41.504506], [2.847193, 0.000883, 21.64346], [2.885542, 0.000846, 29.550822], [2.923891, 0.000809, 37.458184], [2.96224, 0.000772, 45.365546], [0.187737, 2.919952, 29.559902], [0.226086, 2.919915, 37.467264], [0.264435, 2.919878, 45.374626]]}, "structure_after_relaxing_A": {"symbols": ["O", "O", "O", "O", "O", "O", "O", "O", "O", "O", "O", "O", "O", "O", "O", "O", "O", "O", "O", "O", "O", "O", "O", "O", "O", "O", "O", "O", "O", "O", "O", "O", "O", "Zr", "Zr", "Zr", "Zr", "Zr", "Zr", "Zr", "Zr", "Zr", "Zr", "Zr", "Ca", "Ca", "Ca", "Ca", "Ca", "Ca", "Ca", "Ca", "Ca", "Ca", "Ca", "O", "O", "O", "O", "O", "O", "O", "O", "O", "O", "O", "O", "O", "O", "O", "O", "O", "O", "O", "O", "O", "O", "O", "O", "O", "O", "O", "O", "O", "O", "O", "O", "O", "O", "O", "O", "O", "O", "O", "Sn", "Sn", "Sn", "Sn", "Sn", "Sn", "Sn", "Sn", "Sn", "Sn", "Ti", "Ti", "Ti", "Pb", "Pb", "Pb", "Pb", "Pb", "Pb", "Pb", "Pb", "Pb", "Pb", "Pb", "Pb", "Pb"], "cell": [[5.839, 0.0, 0.0], [0.0, 5.839, 0.0], [0.124634, -0.00012, 47.393248]], "positions": [[1.31421, 1.776168, 47.186794], [1.195645, 1.726315, 7.455356], [1.196385, 1.726699, 15.322356], [4.115145, 1.193185, 8.322332], [4.103737, 1.187653, 16.197116], [1.804623, 4.632244, 47.175249], [1.723855, 4.645815, 7.455356], [1.720996, 4.64907, 15.346523], [4.643355, 4.112685, 8.322332], [4.64169, 4.11674, 16.210391], [0.589686, 0.23842, 2.001341], [0.629379, 0.23767, 9.861055], [0.633378, 0.276678, 17.730911], [2.329662, 3.151236, 1.995546], [2.290121, 3.15717, 9.861055], [2.285691, 3.157785, 17.730877], [1.19291, 1.713144, 4.388881], [1.195645, 1.726315, 12.266754], [1.108437, 1.825868, 20.088169], [4.084833, 1.154742, 3.540039], [4.115145, 1.193185, 11.399778], [4.115157, 1.250627, 19.249944], [1.718811, 4.632369, 4.379287], [1.723855, 4.645815, 12.266754], [1.695714, 4.666353, 20.000785], [4.667376, 4.08031, 3.530297], [4.643355, 4.112685, 11.399778], [4.589299, 4.188026, 19.280925], [5.195438, 5.589217, 5.928504], [5.209621, 5.60133, 13.805477], [3.557998, 2.673291, 5.924395], [3.548879, 2.68183, 13.805477], [3.45974, 2.943661, 21.700793], [-0.012802, -0.025394, 0.066401], [5.839, -0.0, 7.888844], [5.83328, 0.011423, 15.766763], [2.9195, 2.9195, 7.888844], [2.917901, 2.91508, 15.76731], [5.815779, -0.004379, 3.971953], [5.839, -0.0, 11.833266], [5.81547, 0.016602, 19.667582], [2.926353, 2.91415, 3.962163], [2.9195, 2.9195, 11.833266], [2.876607, 2.881804, 19.695247], [2.935285, 5.5842, 1.959215], [2.978643, 5.582303, 9.861055], [2.962792, 5.555605, 17.735058], [5.794321, 2.665871, 1.953338], [5.779857, 2.662803, 9.861055], [5.774199, 2.695193, 17.771398], [2.850606, 0.257043, 5.911715], [2.860357, 0.256697, 13.805477], [0.061203, 3.173657, 5.915809], [0.059143, 3.176197, 13.805477], [0.02505, 3.162294, 21.767228], [1.300127, 1.629446, 23.334708], [1.504775, 1.464526, 31.247131], [1.552671, 1.474422, 39.145838], [4.273288, 1.343032, 23.991867], [4.428706, 1.463153, 31.909945], [4.543471, 1.556209, 39.767214], [4.176604, 1.325952, 0.450486], [1.557646, 4.456318, 23.301535], [1.506166, 4.375756, 31.247101], [1.541032, 4.381967, 39.196595], [4.578871, 4.19513, 23.948312], [4.430097, 4.374382, 31.909915], [4.439555, 4.430607, 39.789971], [4.52381, 4.225473, 0.403782], [0.366185, -0.174567, 25.648774], [0.453718, 9.3e-05, 33.557485], [0.437876, 0.202835, 41.464516], [2.652807, 2.797435, 25.709017], [2.679762, 2.919916, 33.622577], [2.751514, 3.061325, 41.52069], [1.539751, 1.401296, 27.86559], [1.558843, 1.487315, 35.802082], [1.585352, 1.60624, 43.647643], [4.342849, 1.399884, 27.39373], [4.413346, 1.486324, 35.262241], [4.469487, 1.597767, 43.222388], [1.518414, 4.279472, 27.859144], [1.559875, 4.352548, 35.802167], [1.650933, 4.482642, 43.653334], [4.391718, 4.276815, 27.405549], [4.414378, 4.351556, 35.262326], [4.436933, 4.459217, 43.210274], [5.448022, 5.648624, 21.699695], [5.518559, 5.689483, 29.596758], [5.519503, 5.838778, 37.506923], [5.691811, 6.055095, 45.406605], [3.243128, 2.803571, 29.537454], [3.293459, 2.918955, 37.441832], [3.308806, 3.071379, 45.378951], [5.834141, 0.033635, 23.664455], [5.886936, -4.6e-05, 31.578523], [5.921179, 0.006767, 39.481067], [2.938717, 2.943106, 23.666582], [2.967436, 2.919454, 31.578523], [3.020334, 2.905703, 39.473123], [2.895573, 2.89455, 0.050925], [5.869566, 0.032729, 27.625039], [5.906111, -6.4e-05, 35.532204], [5.945018, -0.014818, 43.433062], [2.975999, 3.047086, 27.632328], [2.986611, 2.919436, 35.532204], [3.025255, 2.80415, 43.439391], [2.980591, 6.116219, 25.762066], [3.04933, 5.838062, 33.606224], [3.053393, 5.557725, 41.53818], [5.792727, 3.053869, 25.655897], [5.747135, 2.918956, 33.597144], [5.82388, 2.786101, 41.464021], [2.821057, 0.027599, 21.719529], [2.904365, 0.238372, 29.531701], [2.923891, 0.000809, 37.458184], [2.992378, -0.28174, 45.319732], [0.18666, 3.054782, 29.578609], [0.226086, 2.919915, 37.467264], [0.190713, 2.763779, 45.372963]]}}, "run_times": ["r²SCAN relaxation of a strained layer in the DFT code, 4 runs (20 atoms): 61 to 155 s each on 16 vCPUs (AMD EPYC, Intel Xeon).", "r²SCAN bands and permittivity of a strained layer in the DFT code, 2 runs (20 atoms): 74 to 138 s each on 16 vCPUs (AMD EPYC).", "r²SCAN, HSE06, dielectric-dependent hybrid and spin–orbit levels of a strained layer in the DFT code, 2 runs (20 atoms): 118 to 153 s each on 16 vCPUs (AMD EPYC).", "r²SCAN relaxation of the superlattice (120 atoms): 579 s on 16 vCPUs (Intel Xeon)."]}